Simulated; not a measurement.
{"formula": "Ag6Cu3F14", "space_group": "P3", "property": "band gap", "method": {"name": "HSE06, without phonons or spin–orbit coupling", "program": "dft", "known_error": "In our tests HSE06 and r²SCAN disagreed on which magnets are half-metals, as on Co₂MnSi and Co₂FeSi, and we have no test of one spin's gap against measurement."}, "notes": ["HSE06 exaggerates a metal's splitting of the spins, and can make a half-metal of one that really has no such gap, or no moments.", "The calculation keeps the crystal's symmetry, so it could miss a gap that needs orbitals or charges to order, or atoms to pair.", "The remaining notes are on the crystal's structure and ground state.", "Without a U, r²SCAN can turn an insulating oxide or halide with moments into a metal.", "r²SCAN can give a metal moments that are too large, or that the real one lacks, and can choose the wrong order."], "caution": "Some of these results are doubtful; see the notes after them.", "values": {"band_gap_eV": 0.0, "gap_of_one_spin_eV": 3.76}, "structure": {"cell": {"a": 8.373, "c": 5.221}, "sites": [["Ag", "3d", -0.0618, 0.2257, 0], ["Ag", "3d", 0.0267, 0.5574, 0.4187], ["Cu", "1a", 0, 0, 0.4601], ["Cu", "1b", "1/3", "2/3", 0.8857], ["Cu", "1c", "2/3", "1/3", 0.7793], ["F", "1a", 0, 0, 0.8177], ["F", "1b", "1/3", "2/3", 0.253], ["F", "3d", 0.0538, 0.8356, 0.2792], ["F", "3d", 0.2526, 0.8155, 0.7327], ["F", "3d", 0.4541, 0.1962, 0.5669], ["F", "3d", 0.5973, 0.1215, -0.0076]], "relaxed_in": "r²SCAN", "starting_structure": "a calculated one from the Alexandria database"}, "ground_state": {"method": "r²SCAN", "program": "dft", "energy_above_hull_meV_per_atom": 126, "band_gap_eV": 0.0, "magnetic_order": "ferromagnetic"}, "notes_on_the_results": {"notes": ["It is a half-metal in HSE06: the majority spin has a gap of 3.76 eV, with the Fermi level about 0.5 eV above the gap's lower edge.", "HSE06's state is the lower of two that were found with the d or f orbitals filled differently, by 43 meV per atom.", "In r²SCAN it is a half-metal too.", "The remaining notes are on the crystal's structure and ground state.", "The crystal's relaxation moved far from the starting structure.", "The Cu ions lie on a symmetry axis and, by a rough count from the net moment, may have their d level partly filled. Uniform strains that split it led to no clearly lower state, but no run started from a Jahn–Teller distortion that alternates from ion to ion. So r²SCAN could have missed a gap that needs such a distortion, or an order of the orbitals or charges."]}, "run_times": {"this_property": ["HSE06 single point with band energies (23 atoms, 48 k-points, bands at 5 k-points, spin-polarised): 24 min on 16 vCPUs (AMD EPYC).", "PBEsol+U single point, 6 runs (23 atoms, 9 k-points, spin-polarised): 28 s to 3.4 min each on 4 vCPUs (AMD EPYC), summing to 10 min.", "PBEsol+U search for the lowest filling of the orbitals (23 atoms, 9 k-points, spin-polarised, light settings): 7.8 min on 4 vCPUs (AMD EPYC).", "PBEsol+U single point (23 atoms, 9 k-points, spin-polarised): 23 s on 4 vCPUs (AMD EPYC).", "HSE06 single point with band energies (23 atoms, 48 k-points, bands at 5 k-points, spin-polarised): 5.7 min on 32 vCPUs (AMD EPYC).", "Together these used 11 vCPU-hours."]}}